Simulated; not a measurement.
{"formula": "SrZn2O3", "space_group": "Immm", "property": "point defect", "of": {"defect": "Al on Zn's site"}, "method": {"name": "r²SCAN supercell at one k-point, searched from several starting structures in PBEsol, relaxed in VASP, given its energies by single points in our DFT code, corrected for its size, and set against HSE06's band edges", "program": "VASP 6.6.1 for the supercells' structures, with our DFT code for their energies, our DFT code for the band edges and the permittivity, and pydefect 0.10.1 for the correction", "known_error": "Twenty donors' levels were 0.15 eV from measured ones on average, but the seven deeper than 0.1 eV were 0.4 off and the worst 1.4; formation energies were 0.5 eV off for Schottky and Frenkel pairs, nearly all in halides, and a like calculation of neutral oxygen vacancies was 0.8 eV off. All those tests but the oxygen vacancies' had VASP's energies for the supercells, and not our DFT code's. The cells weren't relaxed again in our DFT code, which would usually change the energies only slightly."}, "notes": ["Charges from +1 to −1 were calculated, in a supercell of 54 atoms whose images lie 9.6 Å apart. There, at one mean-value k-point, away from Γ, VASP relaxed eleven defect structures with PBEsol, and then, with r²SCAN, the best at each charge that the defect held. A relaxation stops, often at its first step in the second functional, once it is predicted to gain under 4 meV more in the first or 8 meV in the second, and that gain is counted. One that runs out of steps may have up to 50 meV left. The size correction (after Kumagai and Oba) uses a static permittivity of 13 to 31 by axis.", "The remaining notes are on the crystal's structure and ground state.", "The gap of an oxide of Zn, Cd, In or tetravalent Sn in r²SCAN is often half the real one."], "caution": "Some of these results are doubtful; see the notes after them.", "structure": {"cell": {"a": 3.322, "b": 4.261, "c": 10.433}, "sites": [["Sr", "2a", 0, 0, 0], ["Zn", "4i", 0, 0, 0.3119], ["O", "2c", 0.5, 0.5, 0], ["O", "4j", 0.5, 0, 0.1986]], "relaxed_in": "r²SCAN", "starting_structure": "a calculated one from the Open Quantum Materials Database"}, "values": {"host_band_gap_eV": 2.98, "stable_charges": [1, 0], "further_charges_may_be_stable": true, "transition_levels": [{"charges": "+1/0", "above_valence_band_eV": 2.97, "below_conduction_band_eV": 0.01, "kind": "shallow donor"}], "formation_energy_with_fermi_level_at_valence_band_top_eV": {"+1": -1.88, "0": 1.09}, "formation_energy_with_fermi_level_in_mid_gap_eV": -0.39, "growth_for_these_energies": {"favours_the_defect": "most", "chemical_potentials_from_elements_at_0_K_eV": {"Al": -3.8, "Zn": -0.02}, "in_equilibrium_with": ["the phases into which the crystal would decompose, in its place", "solid ZnO from the Materials Project", "solid SrZnO₂ from the Materials Project", "solid Sr₄Zn₅₁ from the Materials Project", "solid Sr₃ZnAl₄O₁₀ (structure by analogy)"]}}, "ground_state": {"method": "r²SCAN", "program": "our DFT code", "energy_above_hull_meV_per_atom": 33, "magnetic_order": "none"}, "notes_on_the_results": {"notes": ["Aligned by the mean electrostatic potential, HSE06's valence-band top lies 0.88 eV below r²SCAN's, and its conduction-band bottom 0.24 eV above r²SCAN's, whose gap is 1.87 eV with the supercell's settings. Unless it is said below, a deep level stays put while those edges move, so its depth changes by that edge's shift.", "The formation energies and levels are from single points in our DFT code with r²SCAN, at the same k-point, on the structures that VASP relaxed: the perfect cell's and the defect's at a charge of +1. The elements' energies are our DFT code's too, as the chemical potentials are. The structures, the spins, the orbitals that decide which states count and the band masses are VASP's. So are r²SCAN's own gap and band edges above. Any other structure's energy is VASP's, plus the two codes' difference at the nearest of those charges.", "The level (+1/0) is shallow: no deeper state of its electron was found by a search that began in PBEsol, and a hydrogen-like model with a calculated band mass of 0.31 free-electron masses binds it by roughly 0.01 eV.", "At a charge of +1, it has 5 O at 1.80 to 1.95 Å, where Zn had 5 O at 1.96 to 2.13 Å.", "These energies put the crystal 33 meV per atom above its competing phases of other formulas, so it is taken as level with them, which narrows the chemical potentials' range or fixes them.", "At a charge of −1 the extra electrons spread widely from each of the search's usual starting structures that settled in PBEsol, whose conduction band lies too low. So four distorted starting structures were relaxed again at a k-point where that band lies 0.81 eV higher. The lowest structure that kept those electrons localised was relaxed in r²SCAN at the usual k-point, but gave no such state there. A DX centre isn't ruled out.", "O₂ is taken as no richer than at 1000 K and 1 bar, and all else is at 0 K. With the Fermi level less than 1.88 eV above the valence-band top its energy is below zero, so it would form until it had pushed the Fermi level back.", "Only the nearest neighbours are listed, so longer bonds may be left out. HSE06 often makes so wide a gap too narrow, by a few tenths of an eV or, in the widest, by over 2 eV, so levels may lie further from one edge or both than is given, and one just inside the true gap may be missed. The edges' error also passes into the formation energies of charged states, and of those with a shallow or localised carrier."]}, "run_times": {"this_property": ["Our DFT code, r²SCAN single point, 3 runs: from 5 s (6 atoms, 144 k-points) to 36 s (54 atoms, 1 k-point, charged cell) on 4 vCPUs, summing to 67 s.", "Our DFT code, HSE06 single point with band energies (6 atoms, 144 k-points, bands at 1 k-point): 15 s on 16 vCPUs (AMD EPYC).", "Our DFT code, r²SCAN single point with band energies (6 atoms, 243 k-points, bands at 4 k-points): 7 s on 4 vCPUs (AMD EPYC).", "Our DFT code, r²SCAN DFPT Γ-point phonons, permittivity and Born charges with their ground state (6 atoms, 200 k-points, further k-points of its own for the field's response): 13 s on 16 vCPUs (AMD EPYC).", "pydefect, finite-size charge corrections, 12 runs: 2 to 3 s each on 4 vCPUs, summing to 30 s.", "Its runs, timed or not, include those on the perfect crystal, and any on an element, but not those behind its hull of competing phases."]}}